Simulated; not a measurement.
{"formula": "BiFeF6", "space_group": "R-3", "property": "band gap and magnetic moments under pressure", "method": {"name": "r²SCAN+U (U = 2.5 eV on Fe), from cells of slightly less and more volume with the shape and atoms relaxed, at 0 K", "program": "dft", "known_error": "In our tests of r²SCAN on nine mostly stiff crystals without moments, the gap's dE/d ln V was on average 1.0 eV from the measured one and its dE/dP 7 meV per GPa, though a soft crystal's error per GPa can be many times that, and those tests say nothing of a magnet's slopes."}, "notes": ["The slopes leave out spin–orbit coupling, which can change them.", "The remaining notes are on the crystal's structure and ground state.", "In our tests on five chlorides and bromides, the gap in r²SCAN with a U was up to 1.5 eV too narrow. We have tested no fluoride, whose gap may be several eV too narrow.", "r²SCAN+U can choose the wrong magnetic order, or give one to a crystal that really has none."], "caution": "Some of these results are doubtful; see the notes after them.", "structure": {"cell": {"a": 5.344, "c": 14.754}, "sites": [["Bi", "3a", 0, 0, 0], ["Fe", "3b", 0, 0, 0.5], ["F", "18f", 0.0324, 0.3788, 0.2435]], "relaxed_in": "r²SCAN+U (U = 2.5 eV on Fe)", "starting_structure": "a calculated one, made by putting other elements into a structure from the Materials Project or the Crystallography Open Database and relaxing it with the learned potential PET-OMat"}, "values": {"gap_slope_with_pressure_meV_per_GPa": 22.4, "gap_slope_with_log_volume_eV": -0.27, "least_direct_gap_slope_with_log_volume_eV": -0.25, "log_moment_slope_with_log_volume": -0.01, "hydrostatic_bulk_modulus_GPa": 12.0}, "ground_state": {"method": "r²SCAN+U", "program": "dft", "energy_above_hull_meV_per_atom": 54, "band_gap_eV": 3.11, "band_gap_with_spin_orbit_eV": 3.03, "magnetic_order": "antiferromagnetic"}, "notes_on_the_results": {"notes": ["With 2% less and more volume (steps of 0.02 in ln V), and the shape and atoms relaxed, in the same magnetic order, the pressure changes by +0.27 and −0.21 GPa, which is a bulk modulus of 12.0 GPa. Each 1% of volume changes a by 0.55% and c by −0.10%.", "The r²SCAN+U gap changes by +4 meV when squeezed and by −7 meV when stretched, so dE/d ln V is −0.27 eV and dE/dP is 22.4 meV per GPa.", "The least direct gap changes by +4 meV when squeezed and by −6 meV when stretched, so its dE/d ln V is −0.25 eV and its dE/dP is 20.7 meV per GPa.", "The integral of the spin density's size, which is 0.63 μB per atom, changes by +0.03% when squeezed and by −0.03% when stretched, so d ln m/d ln V is −0.01.", "A slope of under 1 eV in the volume is within the method's error, so even its sign is unsure."]}, "run_times": {"this_property": ["r²SCAN+U relaxation in a fixed cell, 11 runs (16 atoms, 168 k-points, spin-polarised): from 18 s (2 steps) to 46 s (4 steps) on 16 vCPUs (AMD EPYC), summing to 6.4 min.", "r²SCAN+U single point with band energies, 3 runs (16 atoms, 168 k-points, spin-polarised): from 22 s to 26 s (both of those: bands at 65 k-points) on 16 vCPUs (AMD EPYC), summing to 73 s.", "Together these used 2.0 vCPU-hours."]}}